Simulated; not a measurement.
{"formula": "Pd2Cu8Zn", "space_group": "P-1", "property": "relaxed structure and formation energy", "method": {"name": "r²SCAN", "program": "dft", "known_error": "On alloys and other crystals with few anions or none in our tests, it missed measured formation enthalpies by 0.05 eV per atom and volumes by 1.5% on average. Its competing phases and elements may have used any of our builds. Put on one zero, their energies agreed within 0.13 meV per atom in nine of ten, but about one magnetic run in fifty ended in another state."}, "notes": ["A learned potential took the relaxation's first steps, and DFT finished it. No distortion of lower symmetry was looked for, except any that an order of spins or orbitals brings, so the crystal may be unstable against one.", "The hull is built from a list of measured and predicted phases of these elements, in the same method. Most of those were relaxed by a learned potential and then loosely by DFT, which in a few left the potential's cell as it was.", "In our tests the cohesive energies of 22 transition metals missed by 0.4 eV per atom on average, and a compound carries its elements' errors in proportion.", "The states at the Fermi level are averaged over about 0.1 eV.", "A label such as Cu1 counts that element's sites, in the structure's order.", "The formation energy is relative to fcc Pd (ferromagnetic in r²SCAN, unlike the real metal; the moments lower that metal by about 10 meV per Pd atom), fcc Cu and hcp Zn.", "Our list of phases has no other structure of this formula, so none was compared."], "structure": {"cell": {"a": 4.494, "b": 5.803, "c": 5.769, "alpha": 107.28, "beta": 104.84, "gamma": 97.66}, "sites": [["Pd", "2i", 0.0989, 0.812, 0.3598], ["Cu", "2i", 0.1862, 0.6389, 0.7342], ["Cu", "2i", 0.2839, 0.4549, 0.093], ["Cu", "2i", 0.3602, 0.2821, 0.4514], ["Cu", "2i", 0.4529, 0.0904, 0.8236], ["Zn", "1a", 0, 0, 0]], "relaxed_in": "r²SCAN", "before_relaxation": {"source": "a calculated one from the Alexandria database", "space_group": "P-1", "cell": {"a": 4.568, "b": 5.811, "c": 5.839, "alpha": 107.34, "beta": 104.67, "gamma": 96.43}, "sites": [["Pd", "2i", 0.0981, 0.811, 0.3592], ["Cu", "2i", 0.1878, 0.6392, 0.735], ["Cu", "2i", 0.2827, 0.453, 0.0908], ["Cu", "2i", 0.3599, 0.2819, 0.4528], ["Cu", "2i", 0.4529, 0.0888, 0.8208], ["Zn", "1a", 0, 0, 0]]}}, "values": {"formation_energy_eV_per_atom": -0.099, "energy_above_hull_meV_per_atom": 54, "cohesive_energy_eV_per_atom": 3.81, "band_gap_eV": 0.0, "states_at_fermi_level_per_eV_per_atom": 0.3, "unenhanced_sommerfeld_coefficient_mJ_per_K2_per_mol_of_atoms": 0.71, "density_g_per_cm3": 9.66, "volume_Å3_per_atom": 12.3, "magnetic_order": "none", "dimensions_of_bonding": 3, "is_polar": false, "nearest_neighbours_Å": {"Cu–Cu": 2.5, "Cu–Zn": 2.56, "Pd–Cu": 2.56}, "neighbours": {"Pd": "10 Cu at 2.56 to 2.66 Å, 1 Zn at 2.59 Å and 1 Pd at 2.71 Å [cuboctahedron]", "Cu1": "9 Cu at 2.53 to 2.66 Å, 1 Zn at 2.58 Å and 2 Pd at 2.59 and 2.61 Å [cuboctahedron]", "Cu2": "9 Cu at 2.52 to 2.69 Å, 2 Pd at 2.56 and 2.60 Å and 1 Zn at 2.61 Å [cuboctahedron]", "Cu3": "8 Cu at 2.50 to 2.67 Å, 1 Zn at 2.59 Å and 3 Pd (1 at 2.60, 1 at 2.64 and 1 at 2.66 Å) [cuboctahedron]", "Cu4": "7 Cu at 2.52 to 2.67 Å, 2 Zn at 2.56 and 2.60 Å and 3 Pd (1 at 2.58, 1 at 2.62 and 1 at 2.64 Å) [cuboctahedron]", "Zn": "10 Cu at 2.56 to 2.61 Å and 2 Pd at 2.59 Å [cuboctahedron]"}, "lowest_mixture_of_other_formulas": [{"formula": "Cu", "share_of_atoms": 0.636}, {"formula": "Pd2CuZn", "space_group": "Fm-3m", "share_of_atoms": 0.364, "formation_energy_eV_per_atom": -0.421, "structure_is_from": "the Materials Project"}], "energy_above_that_mixture_meV_per_atom": 54}, "notes_on_the_results": {"notes": ["No lower state came from starting with parallel or opposed spins."]}, "run_times": {"relaxation_and_ground_state": ["The learned potential PET-MAD, first guess at the structure, which DFT may not use (11 atoms): 19 s on 4 vCPUs (AMD EPYC).", "r²SCAN single point (11 atoms, 80 k-points, spin-polarised): 16 s on 4 vCPUs (AMD EPYC).", "r²SCAN single point, 11 runs: from 9 s (11 atoms, 240 k-points, light settings) to 59 s (22 atoms, 120 k-points, spin-polarised, light settings) on 16 vCPUs, summing to 5.6 min.", "r²SCAN relaxation, 2 runs (11 atoms): 30 s (288 k-points, 5 steps) and 69 s (693 k-points, 4 steps) on 16 vCPUs (Intel Xeon).", "r²SCAN single point with band energies (11 atoms, 324 k-points, bands at 874 k-points): 78 s on 16 vCPUs (Intel Xeon).", "Together these used 2.3 vCPU-hours."]}}